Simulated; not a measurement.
{"material": "amorphous SiO₂/largely crystalline HfO₂ with an oxide layer of 50% Ag and 50% V", "family": "dipole layers between amorphous silica and largely crystalline hafnia", "design": {"dopant": "Ag", "codopant": "V", "share": 50}, "added_cations_1e14_per_cm2": {"Ag": 3.63, "V": 3.63}, "method": "Learned potentials made this structure. NEP89 quenched the two films, and PET-MAD relaxed them, and then, with every mass set to 25 u, melted the middle of the stack at 5000 K, held it at 3200 K for 4.5 ps, cooled it to 1400 K in 9 ps and then to 100 K, and relaxed it. r²SCAN at 500 eV (PAW, Γ point, dipole correction) then relaxed it for up to 12 steps, towards 0.12 eV/Å. Atoms tagged 0 stayed where the potentials put them, and those tagged 2 moved as one body. The undoped stacks' and crystalline oxides' values were calculated beforehand in the DFT code, with the same PAW files. A threshold shift is the vacuum step of a blank, which is the same stack with a layer of HfO₂, less this stack's.", "check_against_measurements": "This method missed its check: for six elements, differences between mean shifts were 0.32 V off, where 0.25 was allowed and predicting no change gives 0.44. That supports a large change's direction, and not its size. The other quantities are unchecked. No measured shift was compared for Ag. No measured shift was compared for V.", "limits": "There is no silicon channel, gate metal or fixed charge, and the layer was put at the interface by hand. The potentials have no explicit long-range electrostatics. PET-MAD's energies favour large dipoles more than r²SCAN's do, so it probably exaggerates differences between layers. The slab's free faces can set its gap. The melt's height is fixed by an assumed volume for each oxide, which the added thickness mostly repeats.", "note": "This is one small glass. Its step scatters from glass to glass by 0.6 to 1.2 V, depending on the layer, so only the mean of many is a prediction. A state's shares are as the DFT code divides it among the atoms, and another division would give other shares.", "zero_of_the_shifts": "The blank only adds HfO₂ to HfO₂, which should shift nothing, yet its vacuum step lies 0.26 ± 0.05 V from that of the stack with no layer, for an unknown cause. So the zero of these shifts is unsure by about that much, and those from the blank were mostly more negative than the measured ones.", "threshold_shift_of_all_cells_V": {"mean": -0.588, "standard_error": 0.077, "cells": 123, "mean_from_the_stack_with_no_layer": -0.32}, "r2SCAN": {"vacuum_step_hafnia_less_silica_eV": -0.645, "slab_gap_eV": 0.899, "highest_filled_state_shares": {"O": 0.42, "Si": 0.0, "Hf": 0.04, "V": 0.02, "Ag": 0.53}, "lowest_empty_state_shares": {"O": 0.25, "Si": 0.02, "Hf": 0.0, "V": 0.72, "Ag": 0.01}, "threshold_shift_V": -0.381, "largest_force_left_eV_per_angstrom": 0.142, "dopants": {"Ag": {"effective_coordination_number": 3.39, "oxygen_bond_angstrom": 2.323, "share_of_its_oxygens_on_Si": 0.15, "share_of_its_oxygens_on_Hf": 0.77}, "V": {"effective_coordination_number": 3.83, "oxygen_bond_angstrom": 1.726, "share_of_its_oxygens_on_Si": 0.41, "share_of_its_oxygens_on_Hf": 0.47}}, "Si_O_Si_bridges": 42, "oxygens_on_one_Si": 12, "O_O_bonds": 0}, "structure_from_the_learned_potentials": {"cell_angstrom": [10.5, 10.5, 29.0], "elements": "O Si O Si O O O O O O Si O Si O O O O Si O Si O O O Si O O Si O O O O Si Si Si O O Si O Si O O O O O O O Si Si Si O Si O Si Si O Si O O O O Si O Si Si O O O O O O Si O O Hf O O O O O O O Hf O O Hf O O Hf Hf Hf Hf O O O O O Hf O O O O O Hf O Hf Hf Hf O Hf O Hf Hf O O O Hf O Hf Hf O O O O Hf O O O O O O Hf O O Hf O O Hf O O Hf Hf O O O O O O V O O O V O Ag V O O Ag O O V Ag O Ag", "tags": "10001100010110110101101110011001111100011100111000100111100001000000010011211212221112221112221121211221212112211211211221221222211222112112221111111111111111111111", "positions_angstrom": [[1.371, 3.164, 10.118], [8.499, 0.38, 6.34], [6.005, 5.307, 7.932], [9.253, 5.872, 6.875], [6.046, 9.751, 13.96], [6.987, 3.581, 9.785], [2.183, 1.842, 8.121], [8.112, 10.235, 7.783], [0.698, 2.908, 6.2], [6.408, 9.134, 9.566], [9.8, 2.844, 7.047], [9.708, 5.322, 10.32], [0.989, 1.904, 9.174], [5.594, 0.103, 7.314], [5.414, 4.929, 12.289], [10.073, 0.52, 12.433], [1.512, 9.627, 7.789], [7.106, 8.543, 10.935], [10.091, 1.973, 8.384], [9.284, 6.824, 9.775], [4.477, 4.199, 9.824], [7.318, 10.379, 5.328], [6.547, 1.106, 9.504], [4.582, 3.853, 11.42], [7.988, 9.715, 11.665], [7.854, 5.862, 6.042], [1.434, 7.113, 6.026], [1.5, 9.437, 11.778], [2.898, 8.364, 9.761], [1.994, 0.681, 5.76], [9.397, 4.352, 7.414], [1.385, 9.346, 18.964], [0.928, 0.426, 11.644], [1.69, 3.143, 11.699], [7.89, 8.213, 14.973], [6.363, 7.849, 12.198], [5.011, 2.874, 6.125], [5.503, 6.865, 5.825], [4.252, 7.87, 5.832], [7.865, 7.229, 10.376], [4.976, 2.368, 19.258], [0.814, 0.591, 10.059], [9.069, 6.907, 8.138], [4.816, 9.271, 5.117], [10.301, 7.817, 10.609], [5.385, 2.428, 11.499], [6.765, 2.198, 10.632], [2.5, 8.381, 8.181], [2.096, 2.129, 6.516], [8.59, 2.023, 6.318], [2.78, 8.482, 11.37], [5.71, 4.23, 5.544], [5.738, 3.947, 8.808], [9.721, 4.878, 11.884], [7.986, 1.811, 11.573], [8.465, 0.548, 12.475], [0.402, 3.86, 12.358], [1.685, 7.072, 7.645], [0.053, 6.23, 5.907], [9.991, 10.393, 6.034], [1.025, 9.971, 6.259], [3.089, 3.863, 12.089], [6.66, 10.376, 8.495], [6.28, 5.552, 6.331], [3.852, 8.416, 7.299], [5.303, 1.534, 5.243], [3.381, 3.003, 6.091], [5.571, 2.79, 7.67], [1.128, 8.597, 5.431], [1.874, 1.614, 12.205], [5.718, 0.02, 5.69], [2.946, 6.941, 5.34], [8.835, 0.792, 16.884], [7.639, 1.888, 15.651], [6.418, 9.219, 22.064], [5.02, 7.577, 14.616], [1.121, 5.453, 20.182], [6.416, 3.972, 22.065], [2.908, 5.635, 18.194], [8.169, 3.646, 23.876], [8.168, 8.898, 23.876], [4.666, 5.087, 22.358], [10.051, 6.184, 12.825], [1.456, 0.043, 20.105], [1.124, 4.326, 18.246], [9.917, 9.22, 22.06], [1.175, 1.204, 23.823], [8.167, 10.335, 22.35], [9.477, 0.944, 18.729], [3.113, 1.406, 19.745], [8.291, 4.041, 18.376], [9.92, 1.246, 21.869], [4.669, 1.204, 23.823], [2.915, 3.973, 22.066], [4.579, 0.096, 20.327], [7.699, 2.224, 18.914], [4.669, 10.334, 22.351], [2.81, 8.634, 18.511], [1.166, 3.644, 23.883], [10.199, 2.846, 18.7], [6.381, 4.924, 18.354], [6.418, 6.496, 21.874], [2.917, 7.75, 23.455], [8.19, 5.234, 20.239], [2.917, 2.497, 23.45], [4.406, 4.148, 18.44], [9.918, 2.5, 23.451], [1.137, 4.246, 16.322], [4.063, 1.352, 16.418], [1.163, 8.897, 23.877], [1.167, 5.085, 22.358], [9.77, 6.663, 19.811], [5.999, 9.901, 18.368], [2.92, 1.25, 21.863], [8.074, 7.615, 19.252], [2.876, 6.838, 19.776], [4.663, 3.644, 23.879], [6.342, 6.557, 19.65], [4.18, 9.498, 14.252], [9.921, 3.969, 22.064], [8.16, 1.207, 23.82], [3.477, 0.812, 14.628], [1.174, 6.457, 23.827], [1.166, 10.336, 22.35], [0.146, 8.519, 13.7], [2.922, 6.5, 21.871], [2.916, 9.225, 22.068], [9.917, 6.496, 21.873], [8.169, 6.456, 23.829], [6.007, 1.292, 16.437], [6.38, 0.894, 19.731], [6.416, 1.247, 21.864], [4.669, 8.894, 23.876], [6.418, 7.748, 23.455], [7.108, 5.92, 14.237], [8.227, 0.046, 20.12], [9.918, 7.752, 23.452], [9.843, 5.496, 18.179], [4.054, 3.351, 16.639], [6.416, 2.499, 23.448], [8.169, 5.086, 22.356], [4.668, 6.454, 23.833], [2.904, 0.774, 17.91], [4.584, 5.326, 20.225], [4.253, 9.468, 16.404], [5.654, 7.431, 17.576], [2.589, 3.254, 19.182], [6.831, 4.6, 13.327], [3.926, 9.089, 12.265], [0.894, 7.962, 19.744], [4.726, 7.818, 19.788], [4.777, 8.793, 17.961], [8.304, 3.626, 16.445], [9.774, 9.617, 15.561], [6.525, 8.018, 13.992], [6.632, 3.254, 14.279], [0.21, 9.867, 18.001], [9.836, 4.951, 15.244], [8.293, 4.333, 12.352], [8.175, 0.838, 14.018], [0.406, 7.655, 12.353], [8.006, 8.019, 17.095], [2.104, 7.138, 12.076], [2.701, 3.933, 14.814]]}, "structure_after_r2SCAN": {"cell_angstrom": [10.5, 10.5, 29.0], "elements": "O Si O Si O O O O O O Si O Si O O O O Si O Si O O O Si O O Si O O O O Si Si Si O O Si O Si O O O O O O O Si Si Si O Si O Si Si O Si O O O O Si O Si Si O O O O O O Si O O Hf O O O O O O O Hf O O Hf O O Hf Hf Hf Hf O O O O O Hf O O O O O Hf O Hf Hf Hf O Hf O Hf Hf O O O Hf O Hf Hf O O O O Hf O O O O O O Hf O O Hf O O Hf O O Hf Hf O O O O O O V O O O V O Ag V O O Ag O O V Ag O Ag", "tags": "10001100010110110101101110011001111100011100111000100111100001000000010011211212221112221112221121211221212112211211211221221222211222112112221111111111111111111111", "positions_angstrom": [[1.282, 3.203, 10.084], [8.499, 0.38, 6.34], [6.005, 5.307, 7.932], [9.253, 5.872, 6.875], [5.833, 9.772, 14.087], [6.943, 3.555, 9.817], [2.183, 1.842, 8.121], [8.112, 10.235, 7.783], [0.698, 2.908, 6.2], [6.389, 9.12, 9.539], [9.8, 2.844, 7.047], [9.677, 5.347, 10.293], [0.985, 1.907, 9.17], [5.594, 0.103, 7.314], [5.376, 4.952, 12.154], [10.001, 0.604, 12.363], [1.512, 9.627, 7.789], [7.065, 8.526, 10.919], [10.091, 1.973, 8.384], [9.23, 6.839, 9.766], [4.426, 4.227, 9.736], [7.318, 10.379, 5.328], [6.526, 1.091, 9.505], [4.486, 3.883, 11.33], [7.973, 9.687, 11.627], [7.854, 5.862, 6.042], [1.434, 7.113, 6.026], [1.474, 9.488, 11.815], [2.832, 8.344, 9.761], [1.994, 0.681, 5.76], [9.397, 4.352, 7.414], [0.6, 9.321, 18.664], [0.896, 0.476, 11.647], [1.616, 3.216, 11.66], [7.702, 8.104, 14.992], [6.313, 7.88, 12.2], [5.011, 2.874, 6.125], [5.503, 6.865, 5.825], [4.252, 7.87, 5.832], [7.795, 7.192, 10.366], [4.169, 2.295, 18.823], [0.847, 0.592, 10.051], [9.069, 6.907, 8.138], [4.816, 9.271, 5.117], [10.211, 7.899, 10.55], [5.214, 2.416, 11.403], [6.652, 2.171, 10.651], [2.5, 8.381, 8.181], [2.096, 2.129, 6.516], [8.59, 2.023, 6.318], [2.677, 8.452, 11.366], [5.71, 4.23, 5.544], [5.738, 3.947, 8.808], [9.638, 4.922, 11.862], [7.801, 1.78, 11.669], [8.4, 0.51, 12.478], [0.364, 3.97, 12.347], [1.685, 7.072, 7.645], [0.053, 6.23, 5.907], [9.991, 10.393, 6.034], [1.025, 9.971, 6.259], [3.006, 3.962, 11.982], [6.66, 10.376, 8.495], [6.28, 5.552, 6.331], [3.852, 8.416, 7.299], [5.303, 1.534, 5.243], [3.381, 3.003, 6.091], [5.571, 2.79, 7.67], [1.128, 8.597, 5.431], [1.796, 1.703, 12.187], [5.718, 0.02, 5.69], [2.946, 6.941, 5.34], [7.94, 0.685, 17.003], [7.035, 1.662, 15.508], [5.572, 9.196, 21.751], [4.863, 7.519, 14.563], [0.316, 5.444, 19.871], [5.569, 3.95, 21.753], [2.112, 5.63, 17.864], [7.322, 3.623, 23.564], [7.322, 8.875, 23.564], [3.82, 5.064, 22.046], [9.858, 6.278, 12.754], [0.541, 0.072, 19.776], [0.301, 4.325, 17.992], [9.07, 9.198, 21.748], [0.328, 1.181, 23.511], [7.32, 10.312, 22.038], [8.781, 0.931, 18.754], [2.307, 1.4, 19.421], [7.5, 3.973, 18.179], [9.074, 1.223, 21.557], [3.822, 1.181, 23.51], [2.068, 3.951, 21.753], [3.759, 0.085, 19.999], [7.011, 2.263, 19.026], [3.822, 10.311, 22.039], [2.033, 8.617, 18.283], [0.319, 3.621, 23.571], [9.465, 2.829, 18.492], [5.589, 4.831, 18.079], [5.571, 6.474, 21.562], [2.07, 7.727, 23.143], [7.348, 5.244, 19.955], [2.07, 2.474, 23.138], [3.611, 4.131, 18.103], [9.071, 2.477, 23.139], [0.223, 4.372, 16.066], [3.341, 1.322, 16.184], [0.316, 8.874, 23.565], [0.321, 5.062, 22.046], [8.93, 6.682, 19.521], [5.319, 9.807, 18.131], [2.073, 1.228, 21.551], [7.24, 7.638, 19.088], [2.058, 6.795, 19.474], [3.816, 3.621, 23.567], [5.558, 6.493, 19.354], [3.934, 9.401, 14.202], [9.074, 3.946, 21.752], [7.314, 1.184, 23.508], [3.036, 0.65, 14.384], [0.327, 6.434, 23.515], [0.32, 10.314, 22.038], [-0.082, 8.619, 13.593], [2.075, 6.477, 21.559], [2.069, 9.202, 21.756], [9.07, 6.473, 21.561], [7.323, 6.433, 23.517], [5.285, 1.262, 16.227], [5.592, 0.877, 19.438], [5.569, 1.224, 21.552], [3.822, 8.871, 23.564], [5.572, 7.725, 23.143], [6.959, 5.77, 14.277], [7.39, -0.06, 19.89], [9.071, 7.73, 23.14], [8.995, 5.476, 17.932], [3.255, 3.319, 16.293], [5.569, 2.476, 23.136], [7.323, 5.063, 22.044], [3.821, 6.431, 23.521], [2.06, 0.741, 17.604], [3.744, 5.298, 19.899], [3.543, 9.337, 16.249], [4.947, 7.342, 17.404], [1.817, 3.253, 18.874], [6.725, 4.53, 13.227], [3.89, 8.96, 12.218], [0.072, 7.959, 19.452], [3.922, 7.799, 19.553], [4.068, 8.698, 17.821], [7.556, 3.375, 16.33], [9.592, 9.624, 15.442], [6.362, 8.054, 13.992], [6.4, 3.089, 13.977], [-0.553, 9.847, 17.682], [8.931, 5.287, 15.254], [8.219, 4.322, 12.278], [8.094, 0.661, 14.039], [0.248, 7.708, 12.296], [7.404, 8.734, 17.127], [1.937, 7.139, 12.054], [1.935, 4.361, 14.728]]}, "run_times": ["melt and quench of 2 cells with the learned potential PET-MAD, 64 runs (164 atoms): 2,254 to 5,257 s each on 4 vCPUs (AMD EPYC, Intel Xeon).", "r²SCAN relaxation, 126 runs (164 atoms): 85 to 1,202 s each on 16 vCPUs (AMD EPYC, Intel Xeon).", "HSE06 single point, 4 runs (164 atoms): 884 to 1,703 s each on 16 vCPUs (Intel Xeon)."]}